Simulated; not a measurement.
{"material": "amorphous Si₀.₇Al₀.₃O₁.₈₅ on 4H-SiC", "family": "amorphous insulators on GaN and silicon carbide", "design": {"channel": "4H-SiC", "host": "Si", "guest": "Al", "share": 0.3, "nitrogen": 0}, "what": "one periodic stack of amorphous Si₀.₇Al₀.₃O₁.₈₅ and 4H-SiC(0001), with two interfaces", "formula": "Al12C120H24O86Si148", "method": "Quenched from the melt with the learned potential PET-MAD, and partly relaxed in r²SCAN with the channel's inner planes held. The barriers use this stack's line-up, HSE06 edges for the channel, and dielectric-dependent PBE0 edges for the vibrating glass. The channel is two mirrored halves, whose backs are capped with hydrogen and face each other across a gap.", "check_against_measurements": {"summary": "Barriers for holes were compared with 18 photoemission values from three groups, mostly of simple oxides on GaN. A change of insulator within one group's values was 0.63 eV off, against 1.03 eV for predicting no change, but among the metal oxides alone it was hardly better than predicting no change. Barriers for electrons failed the same check (1.6 eV off, no better than no change), and oxynitrides, the interface's own dipole and the other properties are unchecked.", "properties": {"barrier for holes": {"bar": "missed, with an error in a change of 0.63 eV, where 0.5 was allowed and predicting no change gives 1.03", "least_change_taken_as_resolved": "0.65 eV"}}, "failed": {"barrier for electrons": "an error in a change of 1.63 eV, against a bar of 0.50 and 1.60 for predicting no change"}}, "known_limit": "Against 12 measured cases on GaN and SiC, ten of this method's conduction edges were within about 0.8 eV, as often high as low. MgO's was about 3 eV too low, and that of an oxide of Al and Ti 1.5 eV too high. So a change in the barrier for electrons between insulators was no better than predicting none.", "caveats": ["By our own rule, a cell is partly crystallised if its cations' strongest Bragg peak is over half a perfect crystal's. Glassy ones have 0.15 to 0.4 of it, and some lie between.", "The hybrid's gaps of these glasses can miss those of real films by about 2 eV either way. Silica's is 9.9 eV against a measured 8.9 (Afanas'ev and Stesmans, 2000), and MgO's barriers on GaN are 2.3 eV for holes and 0.1 for electrons, against a measured 1.2 and 2.8 (Supardan and colleagues, 2019)."], "against_photoemission": "This very pair wasn't compared. In the check's SiO₂ on 4H-SiC, the insulator's conduction edge over the channel's valence edge is 0.13 eV above one group's measured value, and the barrier for holes is 0.88 eV above one group's measured value. This design may miss by another amount.", "quench_ps": 13.8, "partly_crystallised": false, "strongest_bragg_peak_of_the_cations": 0.272, "barriers_ev": {"electrons": 2.529, "holes": 3.272}, "r2scan_gap_at_one_k_point_ev": 2.926, "largest_force_left_ev_angstrom": 0.066, "structure_from_learned_potential": {"lattice_angstrom": [[9.228, 5.328, 0.0], [-9.228, 5.328, 0.0], [0.0, 0.0, 46.547]], "sites_fractional": [["Si", 0.9956, 0.5079, 0.5886], ["Si", 0.1621, 0.8358, 0.5889], ["Si", 0.0016, 0.0042, 0.5878], ["Si", 0.1577, 0.3329, 0.5882], ["Si", 0.3257, 0.6623, 0.5912], ["Si", 0.3324, 0.1822, 0.5892], ["Si", 0.504, 0.5075, 0.5871], ["Si", 0.6704, 0.8429, 0.5919], ["Si", 0.499, 0.0068, 0.5894], ["Si", 0.6653, 0.3381, 0.5859], ["Si", 0.8322, 0.6722, 0.5869], ["Si", 0.83, 0.1742, 0.5887], ["C", 0.1666, 0.6708, 0.5754], ["C", 0.3309, 0.0077, 0.5779], ["C", 0.1659, 0.1716, 0.574], ["C", 0.3309, 0.5008, 0.5761], ["C", 0.4969, 0.8348, 0.5786], ["C", 0.4992, 0.3385, 0.5742], ["C", 0.6673, 0.6767, 0.5755], ["C", 0.833, 0.0067, 0.5763], ["C", 0.6635, 0.1688, 0.5737], ["C", 0.8305, 0.5044, 0.5738], ["C", 0.9993, 0.8372, 0.5739], ["C", 0.9955, 0.3403, 0.5754], ["Si", 0.1669, 0.6672, 0.5349], ["Si", 0.3327, 0.0016, 0.5354], ["Si", 0.1669, 0.1674, 0.5342], ["Si", 0.3326, 0.5002, 0.535], ["Si", 0.4995, 0.8332, 0.5359], ["Si", 0.4992, 0.3336, 0.534], ["Si", 0.667, 0.6693, 0.5347], ["Si", 0.8328, 0.0008, 0.5352], ["Si", 0.6663, 0.1665, 0.534], ["Si", 0.8332, 0.5006, 0.5339], ["Si", 0.0001, 0.8339, 0.5342], ["Si", 0.999, 0.3345, 0.5347], ["C", 0.1667, 0.5, 0.5212], ["C", 0.3333, 0.8333, 0.5212], ["C", 0.1667, 1.0, 0.5212], ["C", 0.3333, 0.3333, 0.5212], ["C", 0.5, 0.6667, 0.5212], ["C", 0.5, 0.1667, 0.5212], ["C", 0.6667, 0.5, 0.5212], ["C", 0.8333, 0.8333, 0.5212], ["C", 0.6667, 1.0, 0.5212], ["C", 0.8333, 0.3333, 0.5212], ["C", 0.0, 0.6667, 0.5212], ["C", 0.0, 0.1667, 0.5212], ["Si", 0.1667, 0.5, 0.4806], ["Si", 0.3333, 0.8333, 0.4806], ["Si", 0.1667, 1.0, 0.4806], ["Si", 0.3333, 0.3333, 0.4806], ["Si", 0.5, 0.6667, 0.4806], ["Si", 0.5, 0.1667, 0.4806], ["Si", 0.6667, 0.5, 0.4806], ["Si", 0.8333, 0.8333, 0.4806], ["Si", 0.6667, 1.0, 0.4806], ["Si", 0.8333, 0.3333, 0.4806], ["Si", 0.0, 0.6667, 0.4806], ["Si", 0.0, 0.1667, 0.4806], ["C", 0.1667, 0.6667, 0.467], ["C", 0.3333, 0.0, 0.467], ["C", 0.1667, 0.1667, 0.467], ["C", 0.3333, 0.5, 0.467], ["C", 0.5, 0.8333, 0.467], ["C", 0.5, 0.3333, 0.467], ["C", 0.6667, 0.6667, 0.467], ["C", 0.8333, 0.0, 0.467], ["C", 0.6667, 0.1667, 0.467], ["C", 0.8333, 0.5, 0.467], ["C", 0.0, 0.8333, 0.467], ["C", 0.0, 0.3333, 0.467], ["Si", 0.1667, 0.6667, 0.4265], ["Si", 0.3333, 0.0, 0.4265], ["Si", 0.1667, 0.1667, 0.4265], ["Si", 0.3333, 0.5, 0.4265], ["Si", 0.5, 0.8333, 0.4265], ["Si", 0.5, 0.3333, 0.4265], ["Si", 0.6667, 0.6667, 0.4265], ["Si", 0.8333, 0.0, 0.4265], ["Si", 0.6667, 0.1667, 0.4265], ["Si", 0.8333, 0.5, 0.4265], ["Si", 0.0, 0.8333, 0.4265], ["Si", 0.0, 0.3333, 0.4265], ["C", 1.0, 0.5, 0.4131], ["C", 0.1667, 0.8333, 0.4131], ["C", 0.0, 0.0, 0.4131], ["C", 0.1667, 0.3333, 0.4131], ["C", 0.3333, 0.6667, 0.4131], ["C", 0.3333, 0.1667, 0.4131], ["C", 0.5, 0.5, 0.4131], ["C", 0.6667, 0.8333, 0.4131], ["C", 0.5, 1.0, 0.4131], ["C", 0.6667, 0.3333, 0.4131], ["C", 0.8333, 0.6667, 0.4131], ["C", 0.8333, 0.1667, 0.4131], ["Si", 1.0, 0.5, 0.3724], ["Si", 0.1667, 0.8333, 0.3724], ["Si", 0.0, 0.0, 0.3724], ["Si", 0.1667, 0.3333, 0.3724], ["Si", 0.3333, 0.6667, 0.3724], ["Si", 0.3333, 0.1667, 0.3724], ["Si", 0.5, 0.5, 0.3724], ["Si", 0.6667, 0.8333, 0.3724], ["Si", 0.5, 1.0, 0.3724], ["Si", 0.6667, 0.3333, 0.3724], ["Si", 0.8333, 0.6667, 0.3724], ["Si", 0.8333, 0.1667, 0.3724], ["C", 0.1667, 0.6667, 0.3588], ["C", 0.3333, 0.0, 0.3588], ["C", 0.1667, 0.1667, 0.3588], ["C", 0.3333, 0.5, 0.3588], ["C", 0.5, 0.8333, 0.3588], ["C", 0.5, 0.3333, 0.3588], ["C", 0.6667, 0.6667, 0.3588], ["C", 0.8333, 0.0, 0.3588], ["C", 0.6667, 0.1667, 0.3588], ["C", 0.8333, 0.5, 0.3588], ["C", 0.0, 0.8333, 0.3588], ["C", 0.0, 0.3333, 0.3588], ["H", 0.1667, 0.6667, 0.3358], ["H", 0.3333, 0.0, 0.3358], ["H", 0.1667, 0.1667, 0.3358], ["H", 0.3333, 0.5, 0.3358], ["H", 0.5, 0.8333, 0.3358], ["H", 0.5, 0.3333, 0.3358], ["H", 0.6667, 0.6667, 0.3358], ["H", 0.8333, 0.0, 0.3358], ["H", 0.6667, 0.1667, 0.3358], ["H", 0.8333, 0.5, 0.3358], ["H", 0.0, 0.8333, 0.3358], ["H", 0.0, 0.3333, 0.3358], ["Si", 0.999, 0.4961, 0.9987], ["Si", 0.1692, 0.8332, 1.0], ["Si", 0.0031, 0.0033, 0.0004], ["Si", 0.1689, 0.3306, 0.9992], ["Si", 0.3349, 0.6718, 0.9986], ["Si", 0.3324, 0.1638, 0.0013], ["Si", 0.5028, 0.5002, 1.0], ["Si", 0.6693, 0.8317, 0.0012], ["Si", 0.5009, 0.9992, 0.0003], ["Si", 0.667, 0.3338, 0.0006], ["Si", 0.8321, 0.6641, 0.0009], ["Si", 0.8347, 0.1617, 0.9978], ["C", 0.1654, 0.6643, 0.0129], ["C", 0.3343, 0.999, 0.0143], ["C", 0.1674, 0.1662, 0.0145], ["C", 0.3345, 0.502, 0.0112], ["C", 0.5013, 0.833, 0.0137], ["C", 0.499, 0.3318, 0.0139], ["C", 0.6667, 0.6643, 0.0147], ["C", 0.8367, 0.0001, 0.014], ["C", 0.6692, 0.1666, 0.012], ["C", 0.8355, 0.4988, 0.0139], ["C", 0.0013, 0.834, 0.0119], ["C", 0.001, 0.3307, 0.012], ["Si", 0.1663, 0.666, 0.0537], ["Si", 0.3336, 0.9998, 0.0544], ["Si", 0.1663, 0.1665, 0.0546], ["Si", 0.3336, 0.5008, 0.0533], ["Si", 0.4998, 0.833, 0.0541], ["Si", 0.4998, 0.3332, 0.0543], ["Si", 0.6664, 0.666, 0.0545], ["Si", 0.8344, 0.0005, 0.0542], ["Si", 0.6674, 0.1666, 0.0535], ["Si", 0.834, 0.4997, 0.0542], ["Si", 0.0002, 0.8337, 0.0538], ["Si", 1.0, 0.3327, 0.0533], ["C", 0.1667, 0.5, 0.0675], ["C", 0.3333, 0.8333, 0.0675], ["C", 0.1667, 1.0, 0.0675], ["C", 0.3333, 0.3333, 0.0675], ["C", 0.5, 0.6667, 0.0675], ["C", 0.5, 0.1667, 0.0675], ["C", 0.6667, 0.5, 0.0675], ["C", 0.8333, 0.8333, 0.0675], ["C", 0.6667, 1.0, 0.0675], ["C", 0.8333, 0.3333, 0.0675], ["C", 0.0, 0.6667, 0.0675], ["C", 0.0, 0.1667, 0.0675], ["Si", 0.1667, 0.5, 0.1082], ["Si", 0.3333, 0.8333, 0.1082], ["Si", 0.1667, 1.0, 0.1082], ["Si", 0.3333, 0.3333, 0.1082], ["Si", 0.5, 0.6667, 0.1082], ["Si", 0.5, 0.1667, 0.1082], ["Si", 0.6667, 0.5, 0.1082], ["Si", 0.8333, 0.8333, 0.1082], ["Si", 0.6667, 1.0, 0.1082], ["Si", 0.8333, 0.3333, 0.1082], ["Si", 0.0, 0.6667, 0.1082], ["Si", 0.0, 0.1667, 0.1082], ["C", 0.1667, 0.6667, 0.1217], ["C", 0.3333, 0.0, 0.1217], ["C", 0.1667, 0.1667, 0.1217], ["C", 0.3333, 0.5, 0.1217], ["C", 0.5, 0.8333, 0.1217], ["C", 0.5, 0.3333, 0.1217], ["C", 0.6667, 0.6667, 0.1217], ["C", 0.8333, 0.0, 0.1217], ["C", 0.6667, 0.1667, 0.1217], ["C", 0.8333, 0.5, 0.1217], ["C", 0.0, 0.8333, 0.1217], ["C", 0.0, 0.3333, 0.1217], ["Si", 0.1667, 0.6667, 0.1623], ["Si", 0.3333, 0.0, 0.1623], ["Si", 0.1667, 0.1667, 0.1623], ["Si", 0.3333, 0.5, 0.1623], ["Si", 0.5, 0.8333, 0.1623], ["Si", 0.5, 0.3333, 0.1623], ["Si", 0.6667, 0.6667, 0.1623], ["Si", 0.8333, 0.0, 0.1623], ["Si", 0.6667, 0.1667, 0.1623], ["Si", 0.8333, 0.5, 0.1623], ["Si", 0.0, 0.8333, 0.1623], ["Si", 0.0, 0.3333, 0.1623], ["C", 1.0, 0.5, 0.1757], ["C", 0.1667, 0.8333, 0.1757], ["C", 0.0, 0.0, 0.1757], ["C", 0.1667, 0.3333, 0.1757], ["C", 0.3333, 0.6667, 0.1757], ["C", 0.3333, 0.1667, 0.1757], ["C", 0.5, 0.5, 0.1757], ["C", 0.6667, 0.8333, 0.1757], ["C", 0.5, 1.0, 0.1757], ["C", 0.6667, 0.3333, 0.1757], ["C", 0.8333, 0.6667, 0.1757], ["C", 0.8333, 0.1667, 0.1757], ["Si", 1.0, 0.5, 0.2164], ["Si", 0.1667, 0.8333, 0.2164], ["Si", 0.0, 0.0, 0.2164], ["Si", 0.1667, 0.3333, 0.2164], ["Si", 0.3333, 0.6667, 0.2164], ["Si", 0.3333, 0.1667, 0.2164], ["Si", 0.5, 0.5, 0.2164], ["Si", 0.6667, 0.8333, 0.2164], ["Si", 0.5, 1.0, 0.2164], ["Si", 0.6667, 0.3333, 0.2164], ["Si", 0.8333, 0.6667, 0.2164], ["Si", 0.8333, 0.1667, 0.2164], ["C", 0.1667, 0.6667, 0.2299], ["C", 0.3333, 0.0, 0.2299], ["C", 0.1667, 0.1667, 0.2299], ["C", 0.3333, 0.5, 0.2299], ["C", 0.5, 0.8333, 0.2299], ["C", 0.5, 0.3333, 0.2299], ["C", 0.6667, 0.6667, 0.2299], ["C", 0.8333, 0.0, 0.2299], ["C", 0.6667, 0.1667, 0.2299], ["C", 0.8333, 0.5, 0.2299], ["C", 0.0, 0.8333, 0.2299], ["C", 0.0, 0.3333, 0.2299], ["H", 0.1667, 0.6667, 0.2529], ["H", 0.3333, 0.0, 0.2529], ["H", 0.1667, 0.1667, 0.2529], ["H", 0.3333, 0.5, 0.2529], ["H", 0.5, 0.8333, 0.2529], ["H", 0.5, 0.3333, 0.2529], ["H", 0.6667, 0.6667, 0.2529], ["H", 0.8333, 0.0, 0.2529], ["H", 0.6667, 0.1667, 0.2529], ["H", 0.8333, 0.5, 0.2529], ["H", 0.0, 0.8333, 0.2529], ["H", 0.0, 0.3333, 0.2529], ["Si", 0.9861, 0.5804, 0.7506], ["O", 0.5796, 0.3566, 0.7266], ["Si", 0.1007, 0.9968, 0.8375], ["O", 0.5184, 0.8217, 0.8245], ["O", 0.3313, 0.6605, 0.6831], ["O", 0.6563, 0.2081, 0.6703], ["Si", 0.7269, 0.8761, 0.6616], ["Si", 0.6696, 0.8095, 0.8924], ["O", 0.045, 0.7428, 0.7628], ["O", 0.4799, 0.9854, 0.9654], ["O", 0.0789, 0.3978, 0.9177], ["O", 0.5961, 0.7493, 0.6792], ["O", 0.4625, 0.095, 0.7604], ["O", 0.0162, 0.0275, 0.9626], ["O", 0.6368, 0.6544, 0.8825], ["Si", 0.6338, 0.5037, 0.8013], ["O", 0.5091, 0.7848, 0.9019], ["O", 0.544, 0.5032, 0.8289], ["Si", 0.0536, 0.4354, 0.7016], ["O", 0.4235, 0.6717, 0.7754], ["O", 0.1895, 0.8392, 0.9649], ["Si", 0.7443, 0.156, 0.6932], ["O", 0.0336, 0.5594, 0.7181], ["O", 0.1378, 0.8141, 0.6238], ["O", 0.2769, 0.7464, 0.868], ["O", 0.7821, 0.5219, 0.8677], ["O", 0.9712, 0.686, 0.6702], ["Al", 0.1364, 0.1671, 0.6404], ["Si", 0.6166, 0.9509, 0.8464], ["Si", 0.0772, 0.3518, 0.884], ["O", 0.2635, 0.5987, 0.8219], ["Al", 0.5748, 0.4931, 0.8656], ["O", 0.5316, 0.09, 0.8148], ["O", 0.6596, 0.3256, 0.6211], ["Si", 0.9743, 0.4553, 0.9292], ["Si", 0.6658, 0.0993, 0.7968], ["O", 0.6882, 0.5062, 0.919], ["O", 0.1295, 0.3082, 0.6223], ["Si", 0.191, 0.0781, 0.7026], ["O", 0.208, 0.1735, 0.9163], ["O", 0.4809, 0.8457, 0.7212], ["O", 0.33, 0.2273, 0.6254], ["Al", 0.9683, 0.3337, 0.7835], ["Si", 0.4459, 0.5563, 0.758], ["O", 0.5238, 0.362, 0.6693], ["O", 0.8056, 0.1846, 0.6239], ["O", 0.9861, 0.8387, 0.8494], ["O", 0.0707, 0.4814, 0.8667], ["O", 0.6863, 0.859, 0.6273], ["O", 0.8471, 0.6746, 0.6217], ["O", 0.9922, 0.4838, 0.9635], ["Al", 0.1226, 0.7737, 0.7965], ["O", 0.2168, 0.0995, 0.862], ["O", 0.9864, 0.5321, 0.6233], ["O", 0.303, 0.633, 0.6261], ["O", 0.6214, 0.9729, 0.7736], ["Si", 0.6699, 0.5019, 0.953], ["O", 0.6859, 0.8372, 0.9671], ["Al", 0.693, 0.5458, 0.7346], ["O", 0.3305, 0.4389, 0.6592], ["Si", 0.4358, 0.3874, 0.6455], ["Si", 0.1821, 0.1701, 0.9501], ["O", 0.3084, 0.1533, 0.9662], ["O", 0.7958, 0.9028, 0.9149], ["O", 0.0216, 0.0746, 0.8239], ["O", 0.525, 0.5008, 0.9647], ["O", 0.337, 0.875, 0.9174], ["Si", 0.1646, 0.2926, 0.7433], ["O", 0.3125, 0.83, 0.7923], ["O", 0.0196, 0.0117, 0.622], ["O", 0.0491, 0.5121, 0.7729], ["O", 0.8071, 0.4895, 0.7516], ["O", 0.7655, 0.25, 0.7789], ["O", 0.7467, 0.078, 0.8256], ["O", 0.1512, 0.1472, 0.6758], ["O", 0.6657, 0.3563, 0.9658], ["O", 0.334, 0.7011, 0.9635], ["O", 0.5761, 0.3444, 0.7892], ["O", 0.0205, 0.237, 0.7615], ["O", 0.8008, 0.6834, 0.7123], ["Si", 0.4731, 0.7178, 0.7027], ["O", 0.9813, 0.6009, 0.9133], ["Al", 0.5193, 0.2452, 0.6957], ["O", 0.6055, 0.5742, 0.7684], ["O", 0.3502, 0.0966, 0.6988], ["Al", 0.532, 0.9889, 0.7435], ["Al", 0.3772, 0.0301, 0.7946], ["O", 0.1949, 0.9658, 0.81], ["Si", 0.8144, 0.4971, 0.9013], ["O", 0.1778, 0.3085, 0.9642], ["Al", 0.9405, 0.1676, 0.8371], ["Si", 0.6619, 0.1879, 0.6353], ["Si", 0.9871, 0.676, 0.6364], ["Al", 0.8963, 0.6572, 0.8412], ["O", 0.6415, 0.1374, 0.7204], ["O", 0.8989, 0.2859, 0.7008], ["O", 0.0623, 0.6616, 0.8288], ["O", 0.8142, 0.3515, 0.9133], ["Si", 0.3852, 0.7315, 0.8034], ["O", 0.5202, 0.0379, 0.6246], ["O", 0.7461, 0.0259, 0.6762], ["O", 0.948, 0.1986, 0.8741], ["O", 0.8028, 0.6069, 0.809], ["O", 0.0957, 0.465, 0.6677], ["O", 0.9895, 0.3223, 0.8188], ["Si", 0.9258, 0.7848, 0.6902], ["Al", 0.6347, 0.2915, 0.7588], ["Si", 0.2632, 0.5461, 0.6569], ["O", 0.1837, 0.1618, 0.7311], ["O", 0.2281, 0.3552, 0.8768], ["Si", 0.3359, 0.8482, 0.9513], ["O", 0.1665, 0.4009, 0.718], ["O", 0.8135, 0.6442, 0.966], ["Si", 0.4094, 0.8466, 0.8894], ["O", 0.5273, 0.5082, 0.6217], ["O", 0.4838, 0.6001, 0.7244], ["O", 0.5197, 0.9835, 0.8689], ["O", 0.8354, 0.1392, 0.9633], ["O", 0.7203, 0.9101, 0.8635], ["Al", 0.8214, 0.9804, 0.9479], ["O", 0.3138, 0.3957, 0.7619], ["Si", 0.28, 0.238, 0.8838], ["O", 0.8679, 0.8654, 0.6687], ["O", 0.4528, 0.3295, 0.8814], ["O", 0.0704, 0.9072, 0.7056], ["Si", 0.1692, 0.6161, 0.8471]]}, "structure_after_r2scan": {"lattice_angstrom": [[9.228, 5.328, 0.0], [-9.228, 5.328, 0.0], [0.0, 0.0, 46.547]], "sites_fractional": [["Si", 0.9966, 0.5048, 0.5885], ["Si", 0.1621, 0.8329, 0.5891], ["Si", 0.0019, 0.0016, 0.588], ["Si", 0.1585, 0.3303, 0.5884], ["Si", 0.3271, 0.66, 0.5911], ["Si", 0.3331, 0.1788, 0.5889], ["Si", 0.5044, 0.5046, 0.5872], ["Si", 0.6713, 0.8394, 0.592], ["Si", 0.4993, 0.0037, 0.5897], ["Si", 0.6659, 0.3351, 0.5864], ["Si", 0.8327, 0.6692, 0.5872], ["Si", 0.8305, 0.1711, 0.5889], ["C", 0.1677, 0.6686, 0.5755], ["C", 0.3312, 0.0048, 0.5781], ["C", 0.1663, 0.1692, 0.5741], ["C", 0.3317, 0.4986, 0.5761], ["C", 0.4979, 0.8326, 0.5789], ["C", 0.5003, 0.3362, 0.5743], ["C", 0.6679, 0.6739, 0.5756], ["C", 0.8334, 0.0041, 0.5765], ["C", 0.664, 0.1664, 0.574], ["C", 0.8306, 0.5015, 0.574], ["C", 0.9994, 0.835, 0.5741], ["C", 0.9962, 0.3374, 0.5756], ["Si", 0.1671, 0.6668, 0.535], ["Si", 0.3326, 0.0009, 0.5355], ["Si", 0.167, 0.167, 0.5343], ["Si", 0.3326, 0.4996, 0.5351], ["Si", 0.4997, 0.8328, 0.536], ["Si", 0.4995, 0.3332, 0.5341], ["Si", 0.6672, 0.6688, 0.5348], ["Si", 0.8329, 0.0005, 0.5353], ["Si", 0.6663, 0.1662, 0.5342], ["Si", 0.833, 0.5, 0.5341], ["Si", 0.0, 0.8336, 0.5343], ["Si", 0.999, 0.334, 0.5348], ["C", 0.1667, 0.5, 0.5212], ["C", 0.3333, 0.8333, 0.5212], ["C", 0.1667, 1.0, 0.5212], ["C", 0.3333, 0.3333, 0.5212], ["C", 0.5, 0.6667, 0.5212], ["C", 0.5, 0.1667, 0.5212], ["C", 0.6667, 0.5, 0.5212], ["C", 0.8333, 0.8333, 0.5212], ["C", 0.6667, 1.0, 0.5212], ["C", 0.8333, 0.3333, 0.5212], ["C", 0.0, 0.6667, 0.5212], ["C", 0.0, 0.1667, 0.5212], ["Si", 0.1667, 0.5, 0.4806], ["Si", 0.3333, 0.8333, 0.4806], ["Si", 0.1667, 1.0, 0.4806], ["Si", 0.3333, 0.3333, 0.4806], ["Si", 0.5, 0.6667, 0.4806], ["Si", 0.5, 0.1667, 0.4806], ["Si", 0.6667, 0.5, 0.4806], ["Si", 0.8333, 0.8333, 0.4806], ["Si", 0.6667, 1.0, 0.4806], ["Si", 0.8333, 0.3333, 0.4806], ["Si", 0.0, 0.6667, 0.4806], ["Si", 0.0, 0.1667, 0.4806], ["C", 0.1667, 0.6667, 0.467], ["C", 0.3333, 0.0, 0.467], ["C", 0.1667, 0.1667, 0.467], ["C", 0.3333, 0.5, 0.467], ["C", 0.5, 0.8333, 0.467], ["C", 0.5, 0.3333, 0.467], ["C", 0.6667, 0.6667, 0.467], ["C", 0.8333, 0.0, 0.467], ["C", 0.6667, 0.1667, 0.467], ["C", 0.8333, 0.5, 0.467], ["C", 0.0, 0.8333, 0.467], ["C", 0.0, 0.3333, 0.467], ["Si", 0.1667, 0.6667, 0.4265], ["Si", 0.3333, 0.0, 0.4265], ["Si", 0.1667, 0.1667, 0.4265], ["Si", 0.3333, 0.5, 0.4265], ["Si", 0.5, 0.8333, 0.4265], ["Si", 0.5, 0.3333, 0.4265], ["Si", 0.6667, 0.6667, 0.4265], ["Si", 0.8333, 0.0, 0.4265], ["Si", 0.6667, 0.1667, 0.4265], ["Si", 0.8333, 0.5, 0.4265], ["Si", 0.0, 0.8333, 0.4265], ["Si", 0.0, 0.3333, 0.4265], ["C", 1.0, 0.5, 0.4131], ["C", 0.1667, 0.8333, 0.4131], ["C", 0.0, 0.0, 0.4131], ["C", 0.1667, 0.3333, 0.4131], ["C", 0.3333, 0.6667, 0.4131], ["C", 0.3333, 0.1667, 0.4131], ["C", 0.5, 0.5, 0.4131], ["C", 0.6667, 0.8333, 0.4131], ["C", 0.5, 1.0, 0.4131], ["C", 0.6667, 0.3333, 0.4131], ["C", 0.8333, 0.6667, 0.4131], ["C", 0.8333, 0.1667, 0.4131], ["Si", 1.0, 0.5, 0.3724], ["Si", 0.1667, 0.8333, 0.3724], ["Si", 0.0, 0.0, 0.3724], ["Si", 0.1667, 0.3333, 0.3724], ["Si", 0.3333, 0.6667, 0.3724], ["Si", 0.3333, 0.1667, 0.3724], ["Si", 0.5, 0.5, 0.3724], ["Si", 0.6667, 0.8333, 0.3724], ["Si", 0.5, 1.0, 0.3724], ["Si", 0.6667, 0.3333, 0.3724], ["Si", 0.8333, 0.6667, 0.3724], ["Si", 0.8333, 0.1667, 0.3724], ["C", 0.1667, 0.6667, 0.3588], ["C", 0.3333, 0.0, 0.3588], ["C", 0.1667, 0.1667, 0.3588], ["C", 0.3333, 0.5, 0.3588], ["C", 0.5, 0.8333, 0.3588], ["C", 0.5, 0.3333, 0.3588], ["C", 0.6667, 0.6667, 0.3588], ["C", 0.8333, 0.0, 0.3588], ["C", 0.6667, 0.1667, 0.3588], ["C", 0.8333, 0.5, 0.3588], ["C", 0.0, 0.8333, 0.3588], ["C", 0.0, 0.3333, 0.3588], ["H", 0.1667, 0.6667, 0.3358], ["H", 0.3333, 0.0, 0.3358], ["H", 0.1667, 0.1667, 0.3358], ["H", 0.3333, 0.5, 0.3358], ["H", 0.5, 0.8333, 0.3358], ["H", 0.5, 0.3333, 0.3358], ["H", 0.6667, 0.6667, 0.3358], ["H", 0.8333, 0.0, 0.3358], ["H", 0.6667, 0.1667, 0.3358], ["H", 0.8333, 0.5, 0.3358], ["H", 0.0, 0.8333, 0.3358], ["H", 0.0, 0.3333, 0.3358], ["Si", 0.9987, 0.4937, 0.9989], ["Si", 0.1691, 0.8314, 0.9999], ["Si", 0.0026, 0.0012, 0.0007], ["Si", 0.1686, 0.3287, 0.9993], ["Si", 0.3345, 0.6695, 0.9989], ["Si", 0.3323, 0.1623, 0.0016], ["Si", 0.5025, 0.4987, 0.9999], ["Si", 0.6681, 0.8302, 0.0013], ["Si", 0.5001, 0.9975, 0.0004], ["Si", 0.6665, 0.3322, 0.0007], ["Si", 0.8315, 0.6625, 0.0008], ["Si", 0.8342, 0.1596, 0.9977], ["C", 0.1646, 0.6623, 0.0129], ["C", 0.3339, 0.9977, 0.0143], ["C", 0.1671, 0.1646, 0.0147], ["C", 0.3342, 0.5002, 0.0112], ["C", 0.5009, 0.8317, 0.0139], ["C", 0.4985, 0.3303, 0.014], ["C", 0.6664, 0.6634, 0.0146], ["C", 0.836, 0.9983, 0.0141], ["C", 0.6688, 0.1651, 0.0119], ["C", 0.8356, 0.4975, 0.0138], ["C", 0.001, 0.8322, 0.0118], ["C", 0.0007, 0.3287, 0.012], ["Si", 0.166, 0.6656, 0.0536], ["Si", 0.3335, 0.9995, 0.0544], ["Si", 0.1661, 0.1662, 0.0546], ["Si", 0.3335, 0.5005, 0.0533], ["Si", 0.4998, 0.8328, 0.0541], ["Si", 0.4996, 0.3328, 0.0542], ["Si", 0.6663, 0.6658, 0.0544], ["Si", 0.8343, 0.0003, 0.0542], ["Si", 0.6673, 0.1663, 0.0535], ["Si", 0.834, 0.4995, 0.0541], ["Si", 0.0001, 0.8332, 0.0537], ["Si", 0.9999, 0.3321, 0.0533], ["C", 0.1667, 0.5, 0.0675], ["C", 0.3333, 0.8333, 0.0675], ["C", 0.1667, 1.0, 0.0675], ["C", 0.3333, 0.3333, 0.0675], ["C", 0.5, 0.6667, 0.0675], ["C", 0.5, 0.1667, 0.0675], ["C", 0.6667, 0.5, 0.0675], ["C", 0.8333, 0.8333, 0.0675], ["C", 0.6667, 1.0, 0.0675], ["C", 0.8333, 0.3333, 0.0675], ["C", 0.0, 0.6667, 0.0675], ["C", 0.0, 0.1667, 0.0675], ["Si", 0.1667, 0.5, 0.1082], ["Si", 0.3333, 0.8333, 0.1082], ["Si", 0.1667, 1.0, 0.1082], ["Si", 0.3333, 0.3333, 0.1082], ["Si", 0.5, 0.6667, 0.1082], ["Si", 0.5, 0.1667, 0.1082], ["Si", 0.6667, 0.5, 0.1082], ["Si", 0.8333, 0.8333, 0.1082], ["Si", 0.6667, 1.0, 0.1082], ["Si", 0.8333, 0.3333, 0.1082], ["Si", 0.0, 0.6667, 0.1082], ["Si", 0.0, 0.1667, 0.1082], ["C", 0.1667, 0.6667, 0.1217], ["C", 0.3333, 0.0, 0.1217], ["C", 0.1667, 0.1667, 0.1217], ["C", 0.3333, 0.5, 0.1217], ["C", 0.5, 0.8333, 0.1217], ["C", 0.5, 0.3333, 0.1217], ["C", 0.6667, 0.6667, 0.1217], ["C", 0.8333, 0.0, 0.1217], ["C", 0.6667, 0.1667, 0.1217], ["C", 0.8333, 0.5, 0.1217], ["C", 0.0, 0.8333, 0.1217], ["C", 0.0, 0.3333, 0.1217], ["Si", 0.1667, 0.6667, 0.1623], ["Si", 0.3333, 0.0, 0.1623], ["Si", 0.1667, 0.1667, 0.1623], ["Si", 0.3333, 0.5, 0.1623], ["Si", 0.5, 0.8333, 0.1623], ["Si", 0.5, 0.3333, 0.1623], ["Si", 0.6667, 0.6667, 0.1623], ["Si", 0.8333, 0.0, 0.1623], ["Si", 0.6667, 0.1667, 0.1623], ["Si", 0.8333, 0.5, 0.1623], ["Si", 0.0, 0.8333, 0.1623], ["Si", 0.0, 0.3333, 0.1623], ["C", 1.0, 0.5, 0.1757], ["C", 0.1667, 0.8333, 0.1757], ["C", 0.0, 0.0, 0.1757], ["C", 0.1667, 0.3333, 0.1757], ["C", 0.3333, 0.6667, 0.1757], ["C", 0.3333, 0.1667, 0.1757], ["C", 0.5, 0.5, 0.1757], ["C", 0.6667, 0.8333, 0.1757], ["C", 0.5, 1.0, 0.1757], ["C", 0.6667, 0.3333, 0.1757], ["C", 0.8333, 0.6667, 0.1757], ["C", 0.8333, 0.1667, 0.1757], ["Si", 1.0, 0.5, 0.2164], ["Si", 0.1667, 0.8333, 0.2164], ["Si", 0.0, 0.0, 0.2164], ["Si", 0.1667, 0.3333, 0.2164], ["Si", 0.3333, 0.6667, 0.2164], ["Si", 0.3333, 0.1667, 0.2164], ["Si", 0.5, 0.5, 0.2164], ["Si", 0.6667, 0.8333, 0.2164], ["Si", 0.5, 1.0, 0.2164], ["Si", 0.6667, 0.3333, 0.2164], ["Si", 0.8333, 0.6667, 0.2164], ["Si", 0.8333, 0.1667, 0.2164], ["C", 0.1667, 0.6667, 0.2299], ["C", 0.3333, 0.0, 0.2299], ["C", 0.1667, 0.1667, 0.2299], ["C", 0.3333, 0.5, 0.2299], ["C", 0.5, 0.8333, 0.2299], ["C", 0.5, 0.3333, 0.2299], ["C", 0.6667, 0.6667, 0.2299], ["C", 0.8333, 0.0, 0.2299], ["C", 0.6667, 0.1667, 0.2299], ["C", 0.8333, 0.5, 0.2299], ["C", 0.0, 0.8333, 0.2299], ["C", 0.0, 0.3333, 0.2299], ["H", 0.1667, 0.6667, 0.2529], ["H", 0.3333, 0.0, 0.2529], ["H", 0.1667, 0.1667, 0.2529], ["H", 0.3333, 0.5, 0.2529], ["H", 0.5, 0.8333, 0.2529], ["H", 0.5, 0.3333, 0.2529], ["H", 0.6667, 0.6667, 0.2529], ["H", 0.8333, 0.0, 0.2529], ["H", 0.6667, 0.1667, 0.2529], ["H", 0.8333, 0.5, 0.2529], ["H", 0.0, 0.8333, 0.2529], ["H", 0.0, 0.3333, 0.2529], ["Si", 0.9955, 0.5649, 0.7511], ["O", 0.5895, 0.3418, 0.726], ["Si", 0.1057, 0.9789, 0.8388], ["O", 0.5228, 0.8067, 0.8257], ["O", 0.3387, 0.6546, 0.6833], ["O", 0.6553, 0.1952, 0.6714], ["Si", 0.7309, 0.8658, 0.6616], ["Si", 0.6722, 0.7959, 0.8928], ["O", 0.0524, 0.7266, 0.7635], ["O", 0.4791, 0.982, 0.9655], ["O", 0.0757, 0.3843, 0.9178], ["O", 0.6024, 0.7379, 0.6795], ["O", 0.4697, 0.0771, 0.7609], ["O", 0.0157, 0.0241, 0.9628], ["O", 0.6415, 0.6436, 0.8811], ["Si", 0.6394, 0.4858, 0.8011], ["O", 0.5101, 0.7685, 0.9019], ["O", 0.546, 0.4819, 0.8283], ["Si", 0.0611, 0.4252, 0.7011], ["O", 0.4333, 0.6559, 0.7768], ["O", 0.1906, 0.8366, 0.9648], ["Si", 0.75, 0.1453, 0.6936], ["O", 0.0449, 0.5485, 0.7186], ["O", 0.1375, 0.8091, 0.6241], ["O", 0.2787, 0.7305, 0.8685], ["O", 0.7812, 0.5048, 0.868], ["O", 0.972, 0.6733, 0.6704], ["Al", 0.1395, 0.1636, 0.6404], ["Si", 0.6199, 0.9387, 0.8472], ["Si", 0.0766, 0.3374, 0.8843], ["O", 0.2692, 0.5818, 0.8229], ["Al", 0.578, 0.4791, 0.8652], ["O", 0.5365, 0.0751, 0.8155], ["O", 0.6604, 0.3193, 0.6218], ["Si", 0.9722, 0.4427, 0.9297], ["Si", 0.6721, 0.0857, 0.7976], ["O", 0.6893, 0.5, 0.9191], ["O", 0.132, 0.3046, 0.6225], ["Si", 0.197, 0.0667, 0.7018], ["O", 0.2065, 0.1661, 0.9166], ["O", 0.4883, 0.8321, 0.7222], ["O", 0.332, 0.2232, 0.6253], ["Al", 0.9764, 0.316, 0.7839], ["Si", 0.4529, 0.5422, 0.7581], ["O", 0.5266, 0.3564, 0.6689], ["O", 0.8058, 0.1789, 0.6243], ["O", 0.9952, 0.82, 0.851], ["O", 0.0694, 0.4657, 0.8667], ["O", 0.6889, 0.851, 0.6275], ["O", 0.8484, 0.6693, 0.622], ["O", 0.9924, 0.4772, 0.9636], ["Al", 0.1283, 0.758, 0.7972], ["O", 0.2198, 0.0865, 0.863], ["O", 0.9879, 0.5264, 0.6233], ["O", 0.3077, 0.6309, 0.6262], ["O", 0.6288, 0.9573, 0.775], ["Si", 0.6693, 0.4987, 0.953], ["O", 0.6835, 0.8358, 0.9673], ["Al", 0.7028, 0.5304, 0.7348], ["O", 0.3335, 0.4326, 0.6593], ["Si", 0.4386, 0.3821, 0.6452], ["Si", 0.1813, 0.1659, 0.9504], ["O", 0.3081, 0.1509, 0.9665], ["O", 0.7956, 0.8891, 0.9158], ["O", 0.0201, 0.0496, 0.8251], ["O", 0.5248, 0.4981, 0.9647], ["O", 0.3401, 0.864, 0.9174], ["Si", 0.1712, 0.2797, 0.7426], ["O", 0.318, 0.8129, 0.7932], ["O", 0.0205, 0.0092, 0.6222], ["O", 0.0566, 0.4949, 0.7734], ["O", 0.8165, 0.4728, 0.7514], ["O", 0.774, 0.2349, 0.7797], ["O", 0.7512, 0.065, 0.8266], ["O", 0.1566, 0.1376, 0.6755], ["O", 0.665, 0.3539, 0.966], ["O", 0.3341, 0.6972, 0.9639], ["O", 0.5874, 0.3288, 0.7884], ["O", 0.0268, 0.2219, 0.7607], ["O", 0.8079, 0.6724, 0.7132], ["Si", 0.4793, 0.7059, 0.703], ["O", 0.9805, 0.5876, 0.9132], ["Al", 0.5217, 0.2384, 0.6944], ["O", 0.6116, 0.5563, 0.7681], ["O", 0.3564, 0.0858, 0.6979], ["Al", 0.5438, 0.9746, 0.7445], ["Al", 0.383, 0.0129, 0.795], ["O", 0.2016, 0.9493, 0.8111], ["Si", 0.8126, 0.4842, 0.9019], ["O", 0.1782, 0.3051, 0.9644], ["Al", 0.944, 0.1478, 0.838], ["Si", 0.6621, 0.1811, 0.6358], ["Si", 0.9881, 0.6693, 0.6364], ["Al", 0.9001, 0.6396, 0.8418], ["O", 0.6598, 0.1252, 0.7227], ["O", 0.9054, 0.2782, 0.6992], ["O", 0.0661, 0.6441, 0.8289], ["O", 0.81, 0.3385, 0.9145], ["Si", 0.3912, 0.7149, 0.8044], ["O", 0.5201, 0.0327, 0.625], ["O", 0.7496, 0.0154, 0.6762], ["O", 0.9488, 0.183, 0.8747], ["O", 0.8073, 0.5914, 0.8094], ["O", 0.1028, 0.462, 0.6675], ["O", 0.0012, 0.3016, 0.8189], ["Si", 0.9298, 0.7737, 0.6905], ["Al", 0.6455, 0.2743, 0.7581], ["Si", 0.2695, 0.5427, 0.6567], ["O", 0.1925, 0.15, 0.7307], ["O", 0.2283, 0.3431, 0.8767], ["Si", 0.3364, 0.8435, 0.9515], ["O", 0.172, 0.386, 0.717], ["O", 0.812, 0.6416, 0.9659], ["Si", 0.4114, 0.8322, 0.8897], ["O", 0.5294, 0.5046, 0.6217], ["O", 0.4873, 0.5868, 0.7245], ["O", 0.5215, 0.9701, 0.8696], ["O", 0.8356, 0.1354, 0.9632], ["O", 0.7248, 0.9005, 0.8646], ["Al", 0.8208, 0.9752, 0.948], ["O", 0.319, 0.3821, 0.7616], ["Si", 0.2814, 0.2271, 0.8843], ["O", 0.8716, 0.855, 0.6692], ["O", 0.4543, 0.3189, 0.8821], ["O", 0.0764, 0.8964, 0.7053], ["Si", 0.1727, 0.6, 0.8474]]}, "definitions": "The barrier for holes is the channel's valence edge less the insulator's, and that for electrons is the insulator's conduction edge less the channel's. By our own rule, the glass's valence edge passes over one filled level for every 20 anions, which in oxides usually puts it 0.2 to 0.7 eV under the highest, and with nitrogen can put it further. Its conduction edge passes over up to as many empty levels that are spread over fewer than ten atoms.", "run_times": ["r²SCAN and HSE06 on the channel's crystal (8 atoms): 8 s on 16 vCPUs (Intel Xeon).", "melt, quench and vibrations of the glass with PET-MAD, 6 runs (114 atoms): 998 to 3,211 s each on 4 vCPUs (AMD EPYC, Intel Xeon).", "r²SCAN relaxation of the glass in the DFT code, 6 runs (114 atoms): 89 to 119 s each on 16 vCPUs (AMD EPYC).", "levels of the glass in the DFT code, once with HSE06 and twice with dielectric-dependent PBE0, 6 runs (114 atoms): 182 to 553 s each on 16 vCPUs (AMD EPYC).", "melt and quench of the insulator on the channel with PET-MAD, 10 runs (294 atoms): 1,124 to 1,945 s each on 16 vCPUs (AMD EPYC).", "r²SCAN relaxation of the stack in the DFT code, 10 runs (390 atoms): 142 to 563 s each on 16 vCPUs (AMD EPYC, Intel Xeon)."]}